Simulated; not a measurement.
{"formula": "CaCu3Ir4O12", "space_group": "Im-3", "property": "a calculation that gave no result", "of": {"calculation": "magnetocrystalline anisotropy", "settings": {"functional": "r2SCAN", "self-consistent": false}}, "method": {"name": "magnetocrystalline anisotropy, for the crystal as relaxed in r²SCAN", "program": "dft"}, "notes": ["The remaining notes are on the crystal's structure and ground state.", "r²SCAN binds monovalent Cu in oxides too weakly against divalent Cu and the metal, by about 0.1 eV for each Cu atom in our test against measurement. So it makes Cu₂O unstable against CuO and Cu, though the real one is stable.", "Without a U, r²SCAN can turn an insulating oxide or halide with moments into a metal.", "The magnetic orders were compared without spin–orbit coupling, which is strong on Ir, and can change which is lowest.", "r²SCAN can give a metal moments that are too large, or that the real one lacks, and can choose the wrong order."], "caution": "The crystal's structure or ground state is in some doubt; see the notes after the results.", "structure": {"cell": {"a": 7.458}, "sites": [["Ca", "2a", 0, 0, 0], ["Cu", "6b", 0, 0.5, 0.5], ["Ir", "8c", 0.25, 0.25, 0.25], ["O", "24g", 0, 0.1701, 0.3072]], "relaxed_in": "r²SCAN", "starting_structure": "a calculated one from the Materials Project"}, "ground_state": {"method": "r²SCAN", "program": "dft", "energy_above_hull_meV_per_atom": 61, "magnetic_order": "ferrimagnetic", "kind_of_order_is_decided_in_this_method": false}, "notes_on_the_results": {"notes": ["The anisotropy is not settled, since the spins' response to spin–orbit coupling could not be solved.", "The remaining notes are on the crystal's structure and ground state.", "The magnetic order is undecided, since the lowest states are too close to rank with confidence.", "Spin–orbit coupling takes the ground state's density of states at the Fermi level from 0.34 to 0.48 per eV per atom."]}, "run_times": {"this_calculation": ["r²SCAN single point with force-theorem magnetic anisotropy, stopped by an error (20 atoms, 6×6×6 k-mesh, spin-polarised): 25 s on 16 vCPUs (AMD EPYC)."]}}